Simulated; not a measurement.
{"material": "I4/mcm Ta₂B(101) on Pm-3m YMg(100)", "family": "joints between two conductors", "design": {"substrate": "YMg", "film": "Ta2B", "fit": 1}, "method": "One abrupt interface between two stoichiometric slabs in vacuum, at 0 K, with the film strained to the substrate. Indices are on the axes of each space group's standard setting. Each crystal was relaxed beforehand in r²SCAN+rVV10 in VASP. The learned potential PET-MAD ranked its faces and endings, and with D3 chose the arrangement, and but for magnetic metals and some other magnets set the film's thinning and inner displacements and each slab's far face, which DFT holds as they are. r²SCAN+rVV10 in our DFT code (PAW, 480 eV, dipole correction) relaxed up to 6 Å on each side of the interface, and the same atoms of each slab alone, for up to three pairs of endings. The values are those of the pair with the highest work of separation less the cost of its two cuts, which is the potential's less what the bare slabs gain in DFT.", "check_against_measurements": {"summary": "The works were compared with published values for 30 pairs. The 6 pairs of solid elements, whose values rest on estimated surface energies, were 0.27 J/m² off (root mean square), but the 24 of a metal on a carbide, nitride or boride, mostly measured as liquid drops and then raised by 28% (the median by which the solid metals' calculated surface energies exceed their liquids' measured surface tensions), were 1.3 J/m² too high on average, and their differences hardly beat predicting none (1.15 against 1.26 J/m²). The work functions of 41 faces, nearly all of elements, were 0.31 eV off, and 0.11 eV too low on average. Works between other compounds, and the distance, are unchecked. About a fifth of the library was added after this comparison: most of its magnets, ordered alloys and semimetals, every crystal of over 24 atoms, and those with Pr, Nd or a noble gas.", "properties": {"work of separation": {"bar": "missed, with an error in a change of 1.18 J/m², against a bar of 0.45 and 1.44 for predicting no change", "least_change_taken_as_resolved": "1.45 J/m²"}, "contact potential": {"bar": "missed, with an error in a change of 0.41 eV, against a bar of 0.30 and 0.82 for predicting no change", "least_change_taken_as_resolved": "0.45 eV"}}}, "warnings": ["Nothing tests how far the two crystals would react in time, or whether this interface could be grown. Other faces, endings or oxygen contents can give very different values."], "substrate": {"formula": "YMg", "space_group": "Pm-3m", "lattice_lengths_A": [3.802, 3.802, 3.802], "face": "(100)", "cells_in_the_ending": 1, "outer_planes_before_relaxing": "Y, Mg at 1.9 Å", "on_the_relaxed_bare_face": "each element's outermost atom lies at a depth of 0.0 Å for Y and 1.8 Å for Mg", "bare_work_function_eV": 3.03}, "film": {"formula": "Ta2B", "space_group": "I4/mcm", "lattice_lengths_A": [5.768, 5.768, 4.861], "face": "(101)", "cells_in_the_ending": 1, "outer_planes_before_relaxing": "Ta, B at 0.3 Å, Ta at 0.6 Å, Ta at 1.9 Å", "on_the_relaxed_bare_face": "each element's outermost atom lies at a depth of 0.0 Å for Ta and 0.5 Å for B", "note": "The lattice lengths are the unstrained crystal's, and the bare levels the strained film's.", "bare_work_function_eV": 3.67}, "fit": "4 cells of Ta₂B(101) on 6 of YMg(100), with [10-1] along [010], in 86.8 Å² and 132 atoms; the film is strained by +0.8% and −1.1% in the plane and +0.2% along its normal", "values": {"work_of_separation_J_per_m2": 3.54, "shortest_distance_across_A": 2.52, "contact_potential_eV": 0.64}, "standard_errors": {}, "definitions": {"work_of_separation_J_per_m2": "The energy to part the interface into two relaxed slabs, with the film still strained.", "shortest_distance_across_A": "The shortest distance between an atom of the substrate and one of the film.", "contact_potential_eV": "The film's work function less the substrate's, on the bare faces that join."}, "search": ["the learned potential PET-MAD, with D3's dispersion, relaxed 32 placings of 2 pairs of endings, and has a work of separation of 3.63 J/m² for this one", "YMg ends, before relaxing and in one cell of its face, in Y, Mg at 1.9 Å", "Ta₂B ends, before relaxing and in one cell of its face, in Ta, B at 0.3 Å, Ta at 0.6 Å, Ta at 1.9 Å"], "other_endings": ["in the same DFT with YMg ending in Mg, Y at 1.9 Å, which ranks 0.62 J/m² behind: contact potential +0.09 eV and work of separation 2.92 J/m², with a bare work function of 3.58 eV for YMg and B–Mg nearest across (its joined cell's furthest atom, of Mg, moved 0.72 Å)"], "bonding": "shortest distance across 2.52 Å (B–Y, the film's atom first); contacts within 1.17 times their covalent radii and 0.7 Å of both atoms' shortest: B–Y 5.8 per nm² at 2.52–3.04 Å, Ta–Y 20.7 per nm² at 2.83–3.51 Å", "structure": {"cell_A": [[7.605, 0.0, 0.0], [0.0, 11.407, 0.0], [0.0, 0.0, 40.32]], "symbols": "Mg Y Mg Y Mg Y Mg Y Mg Y Mg Y Mg Y Mg Y Mg Y Mg Y Mg Y Mg Y Mg Y Mg Y Mg Y Mg Y Mg Y Mg Y Mg Y Mg Y Mg Y Mg Y Mg Y Mg Y Ta B Ta Ta B Ta Ta B Ta Ta B Ta Ta B Ta Ta B Ta Ta B Ta Ta B Ta Ta B Ta Ta B Ta Ta B Ta Ta B Ta Ta B Ta Ta B Ta Ta B Ta Ta B Ta Ta B Ta Ta B Ta Ta B Ta Ta B Ta Ta B Ta Ta B Ta Ta B Ta Ta B Ta Ta B Ta Ta B Ta Ta B Ta Ta B Ta", "substrate_atoms": 48, "positions_from_the_learned_potential_A": [[1.9, 1.9, 6.71], [7.6, 11.41, 8.65], [1.9, 1.9, 10.56], [0.0, 0.0, 12.43], [1.9, 1.9, 14.34], [0.04, 11.36, 16.28], [2.01, 2.03, 18.05], [0.25, 0.22, 19.84], [1.9, 5.7, 6.71], [7.6, 3.8, 8.65], [1.9, 5.7, 10.56], [0.0, 3.8, 12.43], [1.9, 5.7, 14.34], [7.58, 3.75, 16.2], [1.69, 5.67, 18.1], [7.52, 3.68, 20.23], [1.9, 9.51, 6.71], [7.6, 7.6, 8.65], [1.9, 9.51, 10.56], [0.0, 7.6, 12.43], [1.9, 9.51, 14.34], [7.59, 7.69, 16.25], [2.1, 9.4, 18.33], [7.47, 7.77, 20.08], [5.7, 1.9, 6.71], [3.8, 11.41, 8.65], [5.7, 1.9, 10.56], [3.8, 0.0, 12.43], [5.7, 1.9, 14.34], [3.76, 11.38, 16.22], [5.65, 1.82, 18.06], [3.7, 0.19, 20.35], [5.7, 5.7, 6.71], [3.8, 3.8, 8.65], [5.7, 5.7, 10.56], [3.8, 3.8, 12.43], [5.7, 5.7, 14.34], [3.83, 3.87, 16.19], [5.9, 5.7, 18.16], [3.87, 3.89, 19.81], [5.7, 9.51, 6.71], [3.8, 7.6, 8.65], [5.7, 9.51, 10.56], [3.8, 7.6, 12.43], [5.7, 9.51, 14.34], [3.82, 7.57, 16.28], [5.52, 9.63, 18.34], [3.72, 7.07, 20.21], [7.05, 8.47, 33.61], [5.4, 10.29, 33.16], [0.15, 11.33, 33.12], [5.52, 0.88, 31.85], [4.13, 10.31, 31.66], [6.28, 9.31, 31.19], [0.08, 11.32, 30.0], [2.26, 10.32, 29.56], [4.61, 11.26, 29.38], [6.13, 9.39, 28.13], [0.79, 10.34, 27.82], [6.86, 0.83, 27.51], [4.57, 11.27, 26.27], [6.91, 10.32, 26.07], [1.5, 11.32, 25.65], [6.72, 0.79, 24.46], [5.05, 10.32, 24.01], [7.44, 9.41, 23.84], [1.41, 11.29, 22.62], [3.81, 10.33, 22.59], [6.03, 11.23, 22.09], [7.05, 2.77, 33.61], [5.4, 4.58, 33.16], [0.15, 5.62, 33.12], [5.52, 6.58, 31.85], [4.13, 4.61, 31.66], [6.28, 3.61, 31.19], [0.08, 5.62, 30.0], [2.26, 4.62, 29.56], [4.61, 5.56, 29.38], [6.13, 3.69, 28.13], [0.79, 4.63, 27.82], [6.86, 6.54, 27.51], [4.58, 5.55, 26.23], [6.92, 4.61, 26.05], [1.5, 5.61, 25.62], [6.71, 6.45, 24.44], [5.04, 4.61, 23.86], [7.47, 3.74, 23.74], [1.42, 5.62, 22.32], [3.76, 4.62, 22.39], [5.96, 5.61, 21.92], [3.24, 11.32, 33.61], [1.59, 1.73, 33.16], [3.95, 2.77, 33.12], [1.72, 3.73, 31.85], [0.33, 1.76, 31.66], [2.48, 0.75, 31.19], [3.88, 2.76, 30.0], [6.06, 1.76, 29.56], [0.81, 2.7, 29.38], [2.33, 0.83, 28.13], [4.59, 1.78, 27.82], [3.06, 3.68, 27.51], [0.77, 2.72, 26.24], [3.1, 1.78, 26.05], [5.29, 2.78, 25.61], [2.91, 3.64, 24.42], [1.27, 1.79, 23.98], [3.68, 0.9, 23.83], [5.2, 2.7, 22.4], [7.54, 1.74, 22.37], [2.2, 2.61, 21.97], [3.24, 5.62, 33.61], [1.59, 7.43, 33.16], [3.95, 8.48, 33.12], [1.72, 9.44, 31.85], [0.33, 7.46, 31.66], [2.48, 6.46, 31.19], [3.88, 8.47, 30.0], [6.06, 7.47, 29.56], [0.81, 8.41, 29.38], [2.33, 6.54, 28.13], [4.59, 7.48, 27.82], [3.06, 9.39, 27.51], [0.77, 8.4, 26.26], [3.13, 7.46, 26.07], [5.31, 8.45, 25.64], [2.91, 9.31, 24.47], [1.24, 7.44, 23.92], [3.65, 6.6, 23.76], [5.22, 8.47, 22.48], [0.0, 7.46, 22.56], [2.12, 8.63, 21.99]], "relaxed_positions_A": [[1.9, 1.9, 6.71], [7.6, 11.41, 8.65], [1.9, 1.9, 10.56], [0.0, 0.0, 12.43], [1.9, 1.9, 14.34], [0.04, 11.33, 16.29], [1.97, 2.03, 18.07], [0.2, 0.17, 19.82], [1.9, 5.7, 6.71], [7.6, 3.8, 8.65], [1.9, 5.7, 10.56], [0.0, 3.8, 12.43], [1.9, 5.7, 14.34], [7.57, 3.77, 16.19], [1.69, 5.64, 18.14], [7.54, 3.64, 20.3], [1.9, 9.51, 6.71], [7.6, 7.6, 8.65], [1.9, 9.51, 10.56], [0.0, 7.6, 12.43], [1.9, 9.51, 14.34], [7.6, 7.69, 16.27], [2.11, 9.4, 18.34], [7.49, 7.77, 20.08], [5.7, 1.9, 6.71], [3.8, 11.41, 8.65], [5.7, 1.9, 10.56], [3.8, 0.0, 12.43], [5.7, 1.9, 14.34], [3.76, 11.4, 16.24], [5.69, 1.85, 18.02], [3.71, 0.2, 20.33], [5.7, 5.7, 6.71], [3.8, 3.8, 8.65], [5.7, 5.7, 10.56], [3.8, 3.8, 12.43], [5.7, 5.7, 14.34], [3.83, 3.86, 16.19], [5.9, 5.7, 18.2], [3.94, 3.86, 19.83], [5.7, 9.51, 6.71], [3.8, 7.6, 8.65], [5.7, 9.51, 10.56], [3.8, 7.6, 12.43], [5.7, 9.51, 14.34], [3.82, 7.56, 16.29], [5.51, 9.58, 18.32], [3.68, 7.02, 20.28], [7.04, 8.48, 33.63], [5.39, 10.29, 33.18], [0.14, 11.34, 33.14], [5.52, 0.89, 31.87], [4.13, 10.32, 31.68], [6.28, 9.32, 31.21], [0.07, 11.33, 30.02], [2.25, 10.33, 29.58], [4.61, 11.27, 29.4], [6.13, 9.4, 28.14], [0.79, 10.34, 27.84], [6.86, 0.84, 27.53], [4.56, 11.29, 26.29], [6.86, 10.33, 26.04], [1.49, 11.31, 25.66], [6.74, 0.81, 24.49], [5.08, 10.33, 24.06], [7.48, 9.42, 23.85], [1.42, 11.29, 22.63], [3.82, 10.33, 22.6], [6.06, 11.24, 22.13], [7.04, 2.78, 33.63], [5.39, 4.59, 33.18], [0.14, 5.63, 33.14], [5.52, 6.59, 31.87], [4.13, 4.62, 31.68], [6.28, 3.62, 31.21], [0.07, 5.62, 30.02], [2.25, 4.62, 29.58], [4.61, 5.57, 29.4], [6.13, 3.69, 28.14], [0.79, 4.64, 27.84], [6.86, 6.54, 27.53], [4.56, 5.57, 26.27], [6.88, 4.62, 26.02], [1.49, 5.6, 25.64], [6.73, 6.46, 24.46], [5.08, 4.62, 23.92], [7.5, 3.73, 23.74], [1.42, 5.63, 22.38], [3.77, 4.62, 22.4], [5.98, 5.63, 21.95], [3.24, 11.33, 33.63], [1.59, 1.74, 33.18], [3.95, 2.78, 33.14], [1.72, 3.74, 31.87], [0.33, 1.76, 31.68], [2.47, 0.76, 31.21], [3.88, 2.77, 30.02], [6.06, 1.77, 29.58], [0.81, 2.71, 29.4], [2.32, 0.84, 28.14], [4.59, 1.79, 27.84], [3.06, 3.69, 27.53], [0.76, 2.73, 26.27], [3.06, 1.79, 26.03], [5.29, 2.78, 25.64], [2.93, 3.66, 24.43], [1.3, 1.79, 24.02], [3.69, 0.89, 23.83], [5.21, 2.72, 22.47], [7.56, 1.74, 22.42], [2.24, 2.64, 22.0], [3.24, 5.63, 33.63], [1.59, 7.44, 33.18], [3.95, 8.48, 33.14], [1.72, 9.44, 31.87], [0.33, 7.47, 31.68], [2.47, 6.47, 31.21], [3.88, 8.48, 30.02], [6.06, 7.48, 29.58], [0.81, 8.42, 29.4], [2.32, 6.55, 28.14], [4.59, 7.49, 27.84], [3.06, 9.4, 27.53], [0.76, 8.42, 26.28], [3.08, 7.46, 26.04], [5.3, 8.44, 25.66], [2.94, 9.32, 24.49], [1.27, 7.45, 23.97], [3.69, 6.58, 23.76], [5.23, 8.48, 22.53], [-0.0, 7.46, 22.58], [2.14, 8.63, 22.03]], "largest_force_eV_per_A": 0.073}, "run_times": ["structure search with the learned potential PET-MAD and D3 (132 atoms): 159 s on 16 vCPUs (Intel Xeon).", "r²SCAN+rVV10 relaxation of a slab in our DFT code, 5 runs (48 to 132 atoms): 34 to 534 s each on 16 vCPUs (AMD EPYC, Intel Xeon).", "r²SCAN+rVV10 single point of a slab in our DFT code, 5 runs (48 to 132 atoms): 23 to 349 s each on 16 vCPUs (AMD EPYC)."]}